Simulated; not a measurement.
{"formula": "TaAs2", "space_group": "C2/m", "property": "a calculation that gave no result", "of": {"calculation": "a search for hops corrected by DFT", "settings": {"ion": "As", "by": "interstitial", "directions": 3}}, "method": {"name": "a search for hops corrected by DFT, for the crystal as relaxed in r²SCAN", "program": "UPET 0.3.1, and the DFT code"}, "structure": {"cell": {"a": 9.365, "b": 3.417, "c": 7.799, "beta": 119.76}, "sites": [["Ta", "4i", 0.1574, 0, 0.1962], ["As", "4i", 0.1399, 0, 0.5279], ["As", "4i", 0.4055, 0, 0.1058]], "relaxed_in": "r²SCAN", "starting_structure": "a calculated one from the Materials Project"}, "ground_state": {"method": "r²SCAN", "program": "dft", "energy_above_hull_meV_per_atom": 0, "magnetic_order": "none"}, "notes_on_the_results": {"notes": ["No barrier is given for interstitial As in all three directions, since one candidate hop's saddle wasn't reached or wasn't sought, and the learned potential's rough energy halfway along it, 0.13 eV in this supercell, leaves open that this hop gives a lower path, once 0.42 eV is allowed for that energy's error. The search ran in the learned potential PET-MAD, in a supercell of 48 atoms that repeats every 9.4 Å, with the crystal's lattice held. The interstitial is neutral, since the crystal is a metal. As the potential relaxes it in this supercell, without DFT, the interstitial can rest in several forms. Form A is at (0.04, 0.50, 0.58), with 5 As at 2.39 to 2.45 Å and 1 Ta at 2.60 Å. Form B, which is 0.09 eV higher, is at (0.00, 0.50, 0.34), with 3 As at 2.28 to 2.44 Å and 3 Ta at 2.78 Å. Form C, which is 0.09 eV higher, is a pair of As atoms 2.27 Å apart that share one As2 site. Form D, which is 0.34 eV higher, is a pair of As atoms 2.37 Å apart that share one As1 site. In r²SCAN, form C is the lowest, and form B is as low and form A is 0.31 eV higher. Energies are counted from the interstitial's lowest form, and the potential's values, in the same supercell, are in brackets. Those values, all of the potential's other figures below and the lengths of the hops come from structures that the potential relaxed and DFT didn't. The potential's figures are counted from its own lowest form, which it puts 0.09 eV below the one that is lowest in r²SCAN. The interstitial's hops calculated in r²SCAN are one from form B to form C, in which 3 atoms move together, by 2.95, 1.58 and 1.52 Å, with its saddle at 0.96 eV (1.38); one from form C to form A, in which 2 atoms move, but not in step, by 3.50 and 1.52 Å, at 1.17 eV (1.37); one from form C to form A, in which 3 atoms move, but not in step, by 3.02, 2.10 and 0.78 Å, at 1.45 eV (1.40); one from form B to form A, in which 2 atoms move together, by 3.02 and 2.10 Å, at 1.45 eV (1.40). The potential's own energies, on structures that it relaxed and DFT didn't, give 1.38 eV in this supercell. Taken as they stand, DFT's give a path in all three directions at 1.17 eV. That figure fails a check, so it may be far off, and doesn't count as a value. The path also needs 3 other kinds of hop, with lower saddles, which only the potential calculated. In the supercell the potential has 0.36 eV for the saddle that limits its own easiest path, and on the same structures, with no atom moved, a second potential, PET-OMat, has 0.04 eV."]}, "run_times": {"this_calculation": ["The learned potential PET-MAD, relaxations and nudged elastic bands for an interstitial's hops, then single points of the smaller cell in PET-OMat (49 atoms, at least 30 paths, minima and saddles relaxed again with 289 atoms): 54 min on 16 vCPUs (AMD EPYC).", "The learned potential PET-MAD, finite-difference Hessian to precondition DFT's steps, 7 runs (49 atoms): 24 to 61 s each on 4 vCPUs, summing to 3.5 min.", "r²SCAN single point, 24 runs (49 atoms, 75 k-points): 66 s to 2.5 min each on 16 vCPUs (AMD EPYC), summing to 41 min.", "Together these used 26 vCPU-hours."]}}